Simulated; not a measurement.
{"material": "amorphous In₀.₆Sc₀.₄O₁.₅ on GaN", "family": "amorphous insulators on GaN and silicon carbide", "design": {"channel": "GaN", "host": "In", "guest": "Sc", "share": 0.4, "nitrogen": 0}, "what": "one periodic stack of amorphous In₀.₆Sc₀.₄O₁.₅ and GaN(0001), with two interfaces", "formula": "Ga120In29Sc19H18N120O81", "method": "Quenched from the melt with the learned potential PET-MAD, and partly relaxed in r²SCAN with the channel's inner planes held. The barriers use this stack's line-up, HSE06 edges for the channel, and dielectric-dependent PBE0 edges for the vibrating glass. The channel is two mirrored halves, whose backs are capped with hydrogen and face each other across a gap.", "check_against_measurements": {"summary": "Barriers for holes were compared with 18 photoemission values from three groups, mostly of simple oxides on GaN. A change of insulator within one group's values was 0.63 eV off, against 1.03 eV for predicting no change, but among the metal oxides alone it was hardly better than predicting no change. Barriers for electrons failed the same check (1.6 eV off, no better than no change), and oxynitrides, the interface's own dipole and the other properties are unchecked.", "properties": {"barrier for holes": {"bar": "missed, with an error in a change of 0.63 eV, where 0.5 was allowed and predicting no change gives 1.03", "least_change_taken_as_resolved": "0.65 eV"}}, "failed": {"barrier for electrons": "an error in a change of 1.63 eV, against a bar of 0.50 and 1.60 for predicting no change"}}, "known_limit": "Against 12 measured cases on GaN and SiC, ten of this method's conduction edges were within about 0.8 eV, as often high as low. MgO's was about 3 eV too low, and that of an oxide of Al and Ti 1.5 eV too high. So a change in the barrier for electrons between insulators was no better than predicting none.", "caveats": ["By our own rule, a cell is partly crystallised if its cations' strongest Bragg peak is over half a perfect crystal's. Glassy ones have 0.15 to 0.4 of it, and some lie between.", "The hybrid's gaps of these glasses can miss those of real films by about 2 eV either way. Silica's is 9.9 eV against a measured 8.9 (Afanas'ev and Stesmans, 2000), and MgO's barriers on GaN are 2.3 eV for holes and 0.1 for electrons, against a measured 1.2 and 2.8 (Supardan and colleagues, 2019)."], "quench_ps": 13.8, "partly_crystallised": false, "strongest_bragg_peak_of_the_cations": 0.284, "barriers_ev": {"electrons": -0.013, "holes": 0.484}, "r2scan_gap_at_one_k_point_ev": 1.854, "largest_force_left_ev_angstrom": 0.051, "structure_from_learned_potential": {"lattice_angstrom": [[9.567, 5.524, 0.0], [-9.567, 5.524, 0.0], [0.0, 0.0, 47.055]], "sites_fractional": [["Ga", 0.003, 0.4993, 0.5966], ["Ga", 0.17, 0.8341, 0.5959], ["Ga", 0.0056, 0.0003, 0.5958], ["Ga", 0.1679, 0.3343, 0.5965], ["Ga", 0.3375, 0.6677, 0.5962], ["Ga", 0.3368, 0.1687, 0.5962], ["Ga", 0.5033, 0.5002, 0.5962], ["Ga", 0.6691, 0.8339, 0.595], ["Ga", 0.5029, 0.9992, 0.5956], ["Ga", 0.6672, 0.3339, 0.5974], ["Ga", 0.8376, 0.668, 0.5968], ["Ga", 0.8369, 0.1711, 0.5964], ["N", 0.1692, 0.6665, 0.583], ["N", 0.3353, 0.0002, 0.5823], ["N", 0.1701, 0.1688, 0.5828], ["N", 0.3369, 0.5009, 0.5827], ["N", 0.5026, 0.8326, 0.5819], ["N", 0.503, 0.3349, 0.5825], ["N", 0.6707, 0.667, 0.5829], ["N", 0.837, 0.0022, 0.583], ["N", 0.6687, 0.1685, 0.5831], ["N", 0.8361, 0.5002, 0.5834], ["N", 0.003, 0.8323, 0.5824], ["N", 0.0027, 0.3352, 0.5822], ["Ga", 0.1669, 0.6665, 0.5413], ["Ga", 0.3335, 0.0001, 0.5411], ["Ga", 0.1674, 0.1673, 0.5413], ["Ga", 0.3338, 0.5001, 0.5413], ["Ga", 0.5001, 0.8331, 0.5408], ["Ga", 0.5005, 0.3335, 0.5412], ["Ga", 0.6672, 0.6664, 0.5412], ["Ga", 0.834, 0.0007, 0.5413], ["Ga", 0.667, 0.1672, 0.5415], ["Ga", 0.8336, 0.4998, 0.5417], ["Ga", 0.0003, 0.8329, 0.5411], ["Ga", 0.0005, 0.3337, 0.5411], ["N", 0.0, 0.5, 0.5275], ["N", 0.1667, 0.8333, 0.5275], ["N", 0.0, 0.0, 0.5275], ["N", 0.1667, 0.3333, 0.5275], ["N", 0.3333, 0.6667, 0.5275], ["N", 0.3333, 0.1667, 0.5275], ["N", 0.5, 0.5, 0.5275], ["N", 0.6667, 0.8333, 0.5275], ["N", 0.5, 0.0, 0.5275], ["N", 0.6667, 0.3333, 0.5275], ["N", 0.8333, 0.6667, 0.5275], ["N", 0.8333, 0.1667, 0.5275], ["Ga", 0.0, 0.5, 0.4859], ["Ga", 0.1667, 0.8333, 0.4859], ["Ga", 0.0, 0.0, 0.4859], ["Ga", 0.1667, 0.3333, 0.4859], ["Ga", 0.3333, 0.6667, 0.4859], ["Ga", 0.3333, 0.1667, 0.4859], ["Ga", 0.5, 0.5, 0.4859], ["Ga", 0.6667, 0.8333, 0.4859], ["Ga", 0.5, 0.0, 0.4859], ["Ga", 0.6667, 0.3333, 0.4859], ["Ga", 0.8333, 0.6667, 0.4859], ["Ga", 0.8333, 0.1667, 0.4859], ["N", 0.1667, 0.6667, 0.4723], ["N", 0.3333, 1.0, 0.4723], ["N", 0.1667, 0.1667, 0.4723], ["N", 0.3333, 0.5, 0.4723], ["N", 0.5, 0.8333, 0.4723], ["N", 0.5, 0.3333, 0.4723], ["N", 0.6667, 0.6667, 0.4723], ["N", 0.8333, 1.0, 0.4723], ["N", 0.6667, 0.1667, 0.4723], ["N", 0.8333, 0.5, 0.4723], ["N", 0.0, 0.8333, 0.4723], ["N", 1.0, 0.3333, 0.4723], ["Ga", 0.1667, 0.6667, 0.4307], ["Ga", 0.3333, 1.0, 0.4307], ["Ga", 0.1667, 0.1667, 0.4307], ["Ga", 0.3333, 0.5, 0.4307], ["Ga", 0.5, 0.8333, 0.4307], ["Ga", 0.5, 0.3333, 0.4307], ["Ga", 0.6667, 0.6667, 0.4307], ["Ga", 0.8333, 1.0, 0.4307], ["Ga", 0.6667, 0.1667, 0.4307], ["Ga", 0.8333, 0.5, 0.4307], ["Ga", 0.0, 0.8333, 0.4307], ["Ga", 1.0, 0.3333, 0.4307], ["N", 0.0, 0.5, 0.4171], ["N", 0.1667, 0.8333, 0.4171], ["N", 0.0, 0.0, 0.4171], ["N", 0.1667, 0.3333, 0.4171], ["N", 0.3333, 0.6667, 0.4171], ["N", 0.3333, 0.1667, 0.4171], ["N", 0.5, 0.5, 0.4171], ["N", 0.6667, 0.8333, 0.4171], ["N", 0.5, 0.0, 0.4171], ["N", 0.6667, 0.3333, 0.4171], ["N", 0.8333, 0.6667, 0.4171], ["N", 0.8333, 0.1667, 0.4171], ["Ga", 0.0, 0.5, 0.3755], ["Ga", 0.1667, 0.8333, 0.3755], ["Ga", 0.0, 0.0, 0.3755], ["Ga", 0.1667, 0.3333, 0.3755], ["Ga", 0.3333, 0.6667, 0.3755], ["Ga", 0.3333, 0.1667, 0.3755], ["Ga", 0.5, 0.5, 0.3755], ["Ga", 0.6667, 0.8333, 0.3755], ["Ga", 0.5, 0.0, 0.3755], ["Ga", 0.6667, 0.3333, 0.3755], ["Ga", 0.8333, 0.6667, 0.3755], ["Ga", 0.8333, 0.1667, 0.3755], ["N", 0.1667, 0.6667, 0.3619], ["N", 0.3333, 1.0, 0.3619], ["N", 0.1667, 0.1667, 0.3619], ["N", 0.3333, 0.5, 0.3619], ["N", 0.5, 0.8333, 0.3619], ["N", 0.5, 0.3333, 0.3619], ["N", 0.6667, 0.6667, 0.3619], ["N", 0.8333, 1.0, 0.3619], ["N", 0.6667, 0.1667, 0.3619], ["N", 0.8333, 0.5, 0.3619], ["N", 0.0, 0.8333, 0.3619], ["N", 1.0, 0.3333, 0.3619], ["H", 0.3333, 1.0, 0.3402], ["H", 0.1667, 0.1667, 0.3402], ["H", 0.3333, 0.5, 0.3402], ["H", 0.5, 0.8333, 0.3402], ["H", 0.6667, 0.6667, 0.3402], ["H", 0.6667, 0.1667, 0.3402], ["H", 0.8333, 0.5, 0.3402], ["H", 0.0, 0.8333, 0.3402], ["H", 1.0, 0.3333, 0.3402], ["Ga", 0.9992, 0.5022, 1.0], ["Ga", 0.166, 0.8352, 0.9998], ["Ga", 0.9978, 0.9958, 0.9991], ["Ga", 0.1624, 0.33, 0.0082], ["Ga", 0.3329, 0.6676, 0.0075], ["Ga", 0.3403, 0.171, 0.0001], ["Ga", 0.502, 0.5014, 0.0002], ["Ga", 0.6696, 0.8339, 0.9974], ["Ga", 0.5012, 0.0013, 0.9965], ["Ga", 0.6724, 0.3346, 0.9986], ["Ga", 0.8342, 0.667, 1.0], ["Ga", 0.8322, 0.164, 0.9992], ["N", 0.1667, 0.6679, 0.0143], ["N", 0.3359, 0.0013, 0.0128], ["N", 0.168, 0.1655, 0.0136], ["N", 0.3313, 0.4985, 0.0146], ["N", 0.5017, 0.8342, 0.0124], ["N", 0.5057, 0.337, 0.0136], ["N", 0.6666, 0.6686, 0.0133], ["N", 0.8331, 0.9989, 0.0133], ["N", 0.6662, 0.164, 0.013], ["N", 0.8342, 0.5004, 0.0142], ["N", 0.9998, 0.833, 0.0144], ["N", 0.9978, 0.3341, 0.0142], ["Ga", 0.1646, 0.667, 0.056], ["Ga", 0.3343, 0.9999, 0.0544], ["Ga", 0.1666, 0.1636, 0.0559], ["Ga", 0.3349, 0.5, 0.0571], ["Ga", 0.5034, 0.8367, 0.0551], ["Ga", 0.5017, 0.3337, 0.0549], ["Ga", 0.6677, 0.6679, 0.0547], ["Ga", 0.8335, 0.9998, 0.0545], ["Ga", 0.6663, 0.1664, 0.0543], ["Ga", 0.8324, 0.4999, 0.0551], ["Ga", 0.9995, 0.833, 0.0552], ["Ga", 0.9971, 0.3332, 0.0561], ["N", 0.0, 0.5, 0.0688], ["N", 0.1667, 0.8333, 0.0688], ["N", 0.0, 0.0, 0.0688], ["N", 0.1667, 0.3333, 0.0688], ["N", 0.3333, 0.6667, 0.0688], ["N", 0.3333, 0.1667, 0.0688], ["N", 0.5, 0.5, 0.0688], ["N", 0.6667, 0.8333, 0.0688], ["N", 0.5, 0.0, 0.0688], ["N", 0.6667, 0.3333, 0.0688], ["N", 0.8333, 0.6667, 0.0688], ["N", 0.8333, 0.1667, 0.0688], ["Ga", 0.0, 0.5, 0.1104], ["Ga", 0.1667, 0.8333, 0.1104], ["Ga", 0.0, 0.0, 0.1104], ["Ga", 0.1667, 0.3333, 0.1104], ["Ga", 0.3333, 0.6667, 0.1104], ["Ga", 0.3333, 0.1667, 0.1104], ["Ga", 0.5, 0.5, 0.1104], ["Ga", 0.6667, 0.8333, 0.1104], ["Ga", 0.5, 0.0, 0.1104], ["Ga", 0.6667, 0.3333, 0.1104], ["Ga", 0.8333, 0.6667, 0.1104], ["Ga", 0.8333, 0.1667, 0.1104], ["N", 0.1667, 0.6667, 0.124], ["N", 0.3333, 1.0, 0.124], ["N", 0.1667, 0.1667, 0.124], ["N", 0.3333, 0.5, 0.124], ["N", 0.5, 0.8333, 0.124], ["N", 0.5, 0.3333, 0.124], ["N", 0.6667, 0.6667, 0.124], ["N", 0.8333, 1.0, 0.124], ["N", 0.6667, 0.1667, 0.124], ["N", 0.8333, 0.5, 0.124], ["N", 0.0, 0.8333, 0.124], ["N", 1.0, 0.3333, 0.124], ["Ga", 0.1667, 0.6667, 0.1656], ["Ga", 0.3333, 1.0, 0.1656], ["Ga", 0.1667, 0.1667, 0.1656], ["Ga", 0.3333, 0.5, 0.1656], ["Ga", 0.5, 0.8333, 0.1656], ["Ga", 0.5, 0.3333, 0.1656], ["Ga", 0.6667, 0.6667, 0.1656], ["Ga", 0.8333, 1.0, 0.1656], ["Ga", 0.6667, 0.1667, 0.1656], ["Ga", 0.8333, 0.5, 0.1656], ["Ga", 0.0, 0.8333, 0.1656], ["Ga", 1.0, 0.3333, 0.1656], ["N", 0.0, 0.5, 0.1792], ["N", 0.1667, 0.8333, 0.1792], ["N", 0.0, 0.0, 0.1792], ["N", 0.1667, 0.3333, 0.1792], ["N", 0.3333, 0.6667, 0.1792], ["N", 0.3333, 0.1667, 0.1792], ["N", 0.5, 0.5, 0.1792], ["N", 0.6667, 0.8333, 0.1792], ["N", 0.5, 0.0, 0.1792], ["N", 0.6667, 0.3333, 0.1792], ["N", 0.8333, 0.6667, 0.1792], ["N", 0.8333, 0.1667, 0.1792], ["Ga", 0.0, 0.5, 0.2208], ["Ga", 0.1667, 0.8333, 0.2208], ["Ga", 0.0, 0.0, 0.2208], ["Ga", 0.1667, 0.3333, 0.2208], ["Ga", 0.3333, 0.6667, 0.2208], ["Ga", 0.3333, 0.1667, 0.2208], ["Ga", 0.5, 0.5, 0.2208], ["Ga", 0.6667, 0.8333, 0.2208], ["Ga", 0.5, 0.0, 0.2208], ["Ga", 0.6667, 0.3333, 0.2208], ["Ga", 0.8333, 0.6667, 0.2208], ["Ga", 0.8333, 0.1667, 0.2208], ["N", 0.1667, 0.6667, 0.2344], ["N", 0.3333, 1.0, 0.2344], ["N", 0.1667, 0.1667, 0.2344], ["N", 0.3333, 0.5, 0.2344], ["N", 0.5, 0.8333, 0.2344], ["N", 0.5, 0.3333, 0.2344], ["N", 0.6667, 0.6667, 0.2344], ["N", 0.8333, 1.0, 0.2344], ["N", 0.6667, 0.1667, 0.2344], ["N", 0.8333, 0.5, 0.2344], ["N", 0.0, 0.8333, 0.2344], ["N", 1.0, 0.3333, 0.2344], ["H", 0.3333, 1.0, 0.2561], ["H", 0.1667, 0.1667, 0.2561], ["H", 0.3333, 0.5, 0.2561], ["H", 0.5, 0.8333, 0.2561], ["H", 0.6667, 0.6667, 0.2561], ["H", 0.6667, 0.1667, 0.2561], ["H", 0.8333, 0.5, 0.2561], ["H", 0.0, 0.8333, 0.2561], ["H", 1.0, 0.3333, 0.2561], ["O", 0.6872, 0.9878, 0.6856], ["O", 0.5609, 0.6881, 0.9087], ["O", 0.9978, 0.1247, 0.8479], ["O", 0.1497, 0.824, 0.9617], ["In", 0.8863, 0.34, 0.9348], ["O", 0.0076, 0.5023, 0.6369], ["O", 0.0026, 0.945, 0.801], ["O", 0.6664, 0.51, 0.6871], ["O", 0.3165, 0.1586, 0.8006], ["O", 0.9433, 0.2183, 0.9047], ["O", 0.8124, 0.7934, 0.8474], ["Sc", 0.98, 0.5508, 0.7182], ["In", 0.2034, 0.5817, 0.8906], ["O", 0.5756, 0.3987, 0.76], ["In", 0.184, 0.162, 0.7038], ["O", 0.8439, 0.845, 0.6821], ["In", 0.5427, 0.2007, 0.932], ["Sc", 0.6135, 0.862, 0.7677], ["O", 0.2983, 0.2156, 0.7444], ["In", 0.1823, 0.0032, 0.9375], ["O", 0.9232, 0.3936, 0.7881], ["In", 0.5008, 0.3227, 0.6639], ["O", 0.0232, 0.0139, 0.7324], ["O", 0.6643, 0.7791, 0.8001], ["In", 0.4623, 0.4766, 0.8778], ["O", 0.4482, 0.8403, 0.8014], ["O", 0.3503, 0.7889, 0.8985], ["O", 0.491, 0.6681, 0.6819], ["O", 0.1708, 0.1734, 0.9202], ["O", 0.4341, 0.5338, 0.739], ["O", 0.2627, 0.5553, 0.7853], ["O", 0.1051, 0.6935, 0.804], ["O", 0.0068, 0.9893, 0.6346], ["O", 0.7517, 0.046, 0.7925], ["O", 0.2735, 0.4405, 0.9016], ["O", 0.6219, 0.4494, 0.8549], ["O", 0.6692, 0.8342, 0.6349], ["In", 0.5161, 0.8508, 0.93], ["Sc", 0.7843, 0.1666, 0.8767], ["Sc", 0.9937, 0.6656, 0.936], ["O", 0.1301, 0.9212, 0.8522], ["Sc", 0.1363, 0.0481, 0.7662], ["O", 0.1021, 0.8318, 0.9077], ["O", 0.011, 0.6642, 0.6827], ["In", 0.1209, 0.236, 0.8832], ["O", 0.702, 0.9922, 0.849], ["O", 0.3651, 0.0704, 0.9117], ["O", 0.5428, 0.1173, 0.7387], ["In", 0.7631, 0.4345, 0.7783], ["Sc", 0.9472, 0.7938, 0.8806], ["O", 0.1725, 0.3541, 0.6351], ["O", 0.8664, 0.1768, 0.9611], ["O", 0.4734, 0.5093, 0.9625], ["O", 0.3566, 0.1659, 0.6347], ["Sc", 0.0174, 0.5049, 0.8267], ["In", 0.0103, 0.329, 0.6635], ["In", 0.6442, 0.5723, 0.7316], ["In", 0.6893, 0.1633, 0.7058], ["In", 0.8658, 0.0226, 0.9337], ["In", 0.4775, 0.2652, 0.8326], ["In", 0.3574, 0.9536, 0.7196], ["O", 0.0091, 0.5135, 0.9617], ["O", 0.6725, 0.8406, 0.9582], ["O", 0.2593, 0.9472, 0.7584], ["In", 0.5813, 0.041, 0.8188], ["O", 0.4394, 0.8241, 0.7419], ["O", 0.2077, 0.9918, 0.6882], ["O", 0.0043, 0.9931, 0.9607], ["In", 0.671, 0.6714, 0.6611], ["O", 0.8524, 0.1817, 0.6354], ["O", 0.8645, 0.894, 0.901], ["O", 0.6678, 0.3485, 0.6366], ["O", 0.7047, 0.7924, 0.739], ["In", 0.1576, 0.1052, 0.8298], ["In", 0.0223, 0.8498, 0.6634], ["In", 0.3203, 0.3987, 0.7724], ["O", 0.8049, 0.6011, 0.8043], ["O", 0.8381, 0.5606, 0.7404], ["In", 0.3483, 0.6367, 0.7178], ["O", 0.8301, 0.6569, 0.9613], ["Sc", 0.4539, 0.1915, 0.7648], ["O", 0.1881, 0.5161, 0.6837], ["O", 0.8215, 0.6172, 0.9056], ["O", 0.176, 0.8339, 0.6361], ["O", 0.5059, 0.5023, 0.6361], ["Sc", 0.518, 0.8479, 0.6611], ["O", 0.5225, 0.6587, 0.8535], ["O", 0.5042, 0.9986, 0.9575], ["O", 0.842, 0.6713, 0.6369], ["O", 0.8646, 0.3631, 0.692], ["O", 0.1645, 0.6331, 0.7354], ["O", 0.3094, 0.271, 0.8586], ["Sc", 0.804, 0.4645, 0.8765], ["Sc", 0.3437, 0.3441, 0.9356], ["Sc", 0.9875, 0.7624, 0.819], ["O", 0.0057, 0.5209, 0.9068], ["Sc", 0.8296, 0.9531, 0.8204], ["O", 0.5177, 0.3998, 0.9149], ["In", 0.8326, 0.4954, 0.66], ["O", 0.4513, 0.4722, 0.8091], ["O", 0.9548, 0.6279, 0.8534], ["In", 0.6634, 0.6172, 0.9349], ["Sc", 0.3566, 0.0118, 0.6562], ["O", 0.6955, 0.3294, 0.9602], ["O", 0.3448, 0.8332, 0.683], ["O", 0.861, 0.3446, 0.8524], ["O", 0.3408, 0.6701, 0.6358], ["In", 0.3828, 0.6314, 0.8209], ["In", 0.3, 0.9376, 0.8779], ["Sc", 0.6834, 0.8349, 0.878], ["Sc", 0.3354, 0.4883, 0.6589], ["O", 0.4698, 0.0793, 0.851], ["In", 0.9235, 0.2197, 0.7723], ["O", 0.3505, 0.1901, 0.9614], ["O", 0.506, 0.1473, 0.684], ["Sc", 0.6504, 0.6167, 0.8223], ["O", 0.8101, 0.1169, 0.7363], ["O", 0.6832, 0.9895, 0.9053], ["O", 0.1097, 0.2256, 0.7811], ["O", 0.494, 0.9772, 0.6342], ["O", 0.9989, 0.1567, 0.6863], ["O", 0.3386, 0.3389, 0.6834], ["In", 0.2596, 0.7491, 0.7732], ["O", 0.5979, 0.2294, 0.8003], ["In", 0.8515, 0.0131, 0.6545], ["Sc", 0.1817, 0.6705, 0.6589], ["Sc", 0.8376, 0.9643, 0.7166], ["O", 0.7196, 0.2772, 0.9034], ["O", 0.1955, 0.5466, 0.8473]]}, "structure_after_r2scan": {"lattice_angstrom": [[9.567, 5.524, 0.0], [-9.567, 5.524, 0.0], [0.0, 0.0, 47.055]], "sites_fractional": [["Ga", 0.0011, 0.4994, 0.5966], ["Ga", 0.1682, 0.8345, 0.596], ["Ga", 0.0037, 0.0003, 0.5959], ["Ga", 0.166, 0.3345, 0.5964], ["Ga", 0.3357, 0.6678, 0.5962], ["Ga", 0.3351, 0.1688, 0.5959], ["Ga", 0.5013, 0.5002, 0.5961], ["Ga", 0.6671, 0.8338, 0.5951], ["Ga", 0.5008, 0.9992, 0.5956], ["Ga", 0.6655, 0.3344, 0.5971], ["Ga", 0.8355, 0.6682, 0.5969], ["Ga", 0.8353, 0.1712, 0.5962], ["N", 0.1677, 0.6669, 0.5831], ["N", 0.3337, 0.0004, 0.5823], ["N", 0.1682, 0.1688, 0.5828], ["N", 0.3352, 0.5011, 0.5827], ["N", 0.5011, 0.8329, 0.5819], ["N", 0.5013, 0.3352, 0.5823], ["N", 0.6689, 0.6672, 0.5829], ["N", 0.8352, 0.0022, 0.583], ["N", 0.667, 0.1685, 0.5831], ["N", 0.8348, 0.5009, 0.5834], ["N", 0.0013, 0.8325, 0.5825], ["N", 0.0009, 0.3356, 0.5821], ["Ga", 0.1667, 0.6666, 0.5415], ["Ga", 0.3333, 0.0, 0.5411], ["Ga", 0.1671, 0.1673, 0.5414], ["Ga", 0.3336, 0.5001, 0.5414], ["Ga", 0.4999, 0.8331, 0.5409], ["Ga", 0.5003, 0.3336, 0.5412], ["Ga", 0.667, 0.6665, 0.5413], ["Ga", 0.8338, 0.0006, 0.5414], ["Ga", 0.6668, 0.1672, 0.5415], ["Ga", 0.8335, 0.5001, 0.5417], ["Ga", 0.0001, 0.833, 0.5412], ["Ga", 0.0003, 0.3338, 0.5411], ["N", 0.0, 0.5, 0.5275], ["N", 0.1667, 0.8333, 0.5275], ["N", 0.0, 0.0, 0.5275], ["N", 0.1667, 0.3333, 0.5275], ["N", 0.3333, 0.6667, 0.5275], ["N", 0.3333, 0.1667, 0.5275], ["N", 0.5, 0.5, 0.5275], ["N", 0.6667, 0.8333, 0.5275], ["N", 0.5, 0.0, 0.5275], ["N", 0.6667, 0.3333, 0.5275], ["N", 0.8333, 0.6667, 0.5275], ["N", 0.8333, 0.1667, 0.5275], ["Ga", 0.0, 0.5, 0.4859], ["Ga", 0.1667, 0.8333, 0.4859], ["Ga", 0.0, 0.0, 0.4859], ["Ga", 0.1667, 0.3333, 0.4859], ["Ga", 0.3333, 0.6667, 0.4859], ["Ga", 0.3333, 0.1667, 0.4859], ["Ga", 0.5, 0.5, 0.4859], ["Ga", 0.6667, 0.8333, 0.4859], ["Ga", 0.5, 0.0, 0.4859], ["Ga", 0.6667, 0.3333, 0.4859], ["Ga", 0.8333, 0.6667, 0.4859], ["Ga", 0.8333, 0.1667, 0.4859], ["N", 0.1667, 0.6667, 0.4723], ["N", 0.3333, 1.0, 0.4723], ["N", 0.1667, 0.1667, 0.4723], ["N", 0.3333, 0.5, 0.4723], ["N", 0.5, 0.8333, 0.4723], ["N", 0.5, 0.3333, 0.4723], ["N", 0.6667, 0.6667, 0.4723], ["N", 0.8333, 1.0, 0.4723], ["N", 0.6667, 0.1667, 0.4723], ["N", 0.8333, 0.5, 0.4723], ["N", 0.0, 0.8333, 0.4723], ["N", 1.0, 0.3333, 0.4723], ["Ga", 0.1667, 0.6667, 0.4307], ["Ga", 0.3333, 1.0, 0.4307], ["Ga", 0.1667, 0.1667, 0.4307], ["Ga", 0.3333, 0.5, 0.4307], ["Ga", 0.5, 0.8333, 0.4307], ["Ga", 0.5, 0.3333, 0.4307], ["Ga", 0.6667, 0.6667, 0.4307], ["Ga", 0.8333, 1.0, 0.4307], ["Ga", 0.6667, 0.1667, 0.4307], ["Ga", 0.8333, 0.5, 0.4307], ["Ga", 0.0, 0.8333, 0.4307], ["Ga", 1.0, 0.3333, 0.4307], ["N", 0.0, 0.5, 0.4171], ["N", 0.1667, 0.8333, 0.4171], ["N", 0.0, 0.0, 0.4171], ["N", 0.1667, 0.3333, 0.4171], ["N", 0.3333, 0.6667, 0.4171], ["N", 0.3333, 0.1667, 0.4171], ["N", 0.5, 0.5, 0.4171], ["N", 0.6667, 0.8333, 0.4171], ["N", 0.5, 0.0, 0.4171], ["N", 0.6667, 0.3333, 0.4171], ["N", 0.8333, 0.6667, 0.4171], ["N", 0.8333, 0.1667, 0.4171], ["Ga", 0.0, 0.5, 0.3755], ["Ga", 0.1667, 0.8333, 0.3755], ["Ga", 0.0, 0.0, 0.3755], ["Ga", 0.1667, 0.3333, 0.3755], ["Ga", 0.3333, 0.6667, 0.3755], ["Ga", 0.3333, 0.1667, 0.3755], ["Ga", 0.5, 0.5, 0.3755], ["Ga", 0.6667, 0.8333, 0.3755], ["Ga", 0.5, 0.0, 0.3755], ["Ga", 0.6667, 0.3333, 0.3755], ["Ga", 0.8333, 0.6667, 0.3755], ["Ga", 0.8333, 0.1667, 0.3755], ["N", 0.1667, 0.6667, 0.3619], ["N", 0.3333, 1.0, 0.3619], ["N", 0.1667, 0.1667, 0.3619], ["N", 0.3333, 0.5, 0.3619], ["N", 0.5, 0.8333, 0.3619], ["N", 0.5, 0.3333, 0.3619], ["N", 0.6667, 0.6667, 0.3619], ["N", 0.8333, 1.0, 0.3619], ["N", 0.6667, 0.1667, 0.3619], ["N", 0.8333, 0.5, 0.3619], ["N", 0.0, 0.8333, 0.3619], ["N", 1.0, 0.3333, 0.3619], ["H", 0.3333, 1.0, 0.3402], ["H", 0.1667, 0.1667, 0.3402], ["H", 0.3333, 0.5, 0.3402], ["H", 0.5, 0.8333, 0.3402], ["H", 0.6667, 0.6667, 0.3402], ["H", 0.6667, 0.1667, 0.3402], ["H", 0.8333, 0.5, 0.3402], ["H", 0.0, 0.8333, 0.3402], ["H", 1.0, 0.3333, 0.3402], ["Ga", 0.9968, 0.5007, 0.9996], ["Ga", 0.1631, 0.8333, 0.9993], ["Ga", 0.9945, 0.9938, 0.9989], ["Ga", 0.1604, 0.3289, 0.008], ["Ga", 0.3312, 0.6665, 0.0072], ["Ga", 0.3375, 0.1696, 0.9998], ["Ga", 0.4995, 0.5001, 0.9999], ["Ga", 0.6669, 0.8328, 0.9973], ["Ga", 0.4985, 0.9998, 0.9963], ["Ga", 0.6698, 0.333, 0.9982], ["Ga", 0.8313, 0.6655, 0.9996], ["Ga", 0.83, 0.1626, 0.9991], ["N", 0.1647, 0.6665, 0.014], ["N", 0.3333, 0.9998, 0.0126], ["N", 0.1654, 0.1638, 0.0135], ["N", 0.3296, 0.4977, 0.0147], ["N", 0.4999, 0.8336, 0.0125], ["N", 0.5034, 0.3357, 0.0133], ["N", 0.6642, 0.6674, 0.0132], ["N", 0.8308, 0.9977, 0.0133], ["N", 0.6641, 0.163, 0.0129], ["N", 0.8318, 0.499, 0.0139], ["N", 0.9972, 0.8313, 0.0143], ["N", 0.9958, 0.3329, 0.0141], ["Ga", 0.1643, 0.667, 0.0558], ["Ga", 0.334, 0.9997, 0.0542], ["Ga", 0.1664, 0.1633, 0.0556], ["Ga", 0.3348, 0.5, 0.0569], ["Ga", 0.5032, 0.8367, 0.055], ["Ga", 0.5016, 0.3336, 0.0546], ["Ga", 0.6675, 0.6678, 0.0545], ["Ga", 0.8331, 0.9995, 0.0544], ["Ga", 0.6659, 0.1663, 0.0541], ["Ga", 0.832, 0.4998, 0.0548], ["Ga", 0.9991, 0.8327, 0.0549], ["Ga", 0.9967, 0.3332, 0.0558], ["N", 0.0, 0.5, 0.0688], ["N", 0.1667, 0.8333, 0.0688], ["N", 0.0, 0.0, 0.0688], ["N", 0.1667, 0.3333, 0.0688], ["N", 0.3333, 0.6667, 0.0688], ["N", 0.3333, 0.1667, 0.0688], ["N", 0.5, 0.5, 0.0688], ["N", 0.6667, 0.8333, 0.0688], ["N", 0.5, 0.0, 0.0688], ["N", 0.6667, 0.3333, 0.0688], ["N", 0.8333, 0.6667, 0.0688], ["N", 0.8333, 0.1667, 0.0688], ["Ga", 0.0, 0.5, 0.1104], ["Ga", 0.1667, 0.8333, 0.1104], ["Ga", 0.0, 0.0, 0.1104], ["Ga", 0.1667, 0.3333, 0.1104], ["Ga", 0.3333, 0.6667, 0.1104], ["Ga", 0.3333, 0.1667, 0.1104], ["Ga", 0.5, 0.5, 0.1104], ["Ga", 0.6667, 0.8333, 0.1104], ["Ga", 0.5, 0.0, 0.1104], ["Ga", 0.6667, 0.3333, 0.1104], ["Ga", 0.8333, 0.6667, 0.1104], ["Ga", 0.8333, 0.1667, 0.1104], ["N", 0.1667, 0.6667, 0.124], ["N", 0.3333, 1.0, 0.124], ["N", 0.1667, 0.1667, 0.124], ["N", 0.3333, 0.5, 0.124], ["N", 0.5, 0.8333, 0.124], ["N", 0.5, 0.3333, 0.124], ["N", 0.6667, 0.6667, 0.124], ["N", 0.8333, 1.0, 0.124], ["N", 0.6667, 0.1667, 0.124], ["N", 0.8333, 0.5, 0.124], ["N", 0.0, 0.8333, 0.124], ["N", 1.0, 0.3333, 0.124], ["Ga", 0.1667, 0.6667, 0.1656], ["Ga", 0.3333, 1.0, 0.1656], ["Ga", 0.1667, 0.1667, 0.1656], ["Ga", 0.3333, 0.5, 0.1656], ["Ga", 0.5, 0.8333, 0.1656], ["Ga", 0.5, 0.3333, 0.1656], ["Ga", 0.6667, 0.6667, 0.1656], ["Ga", 0.8333, 1.0, 0.1656], ["Ga", 0.6667, 0.1667, 0.1656], ["Ga", 0.8333, 0.5, 0.1656], ["Ga", 0.0, 0.8333, 0.1656], ["Ga", 1.0, 0.3333, 0.1656], ["N", 0.0, 0.5, 0.1792], ["N", 0.1667, 0.8333, 0.1792], ["N", 0.0, 0.0, 0.1792], ["N", 0.1667, 0.3333, 0.1792], ["N", 0.3333, 0.6667, 0.1792], ["N", 0.3333, 0.1667, 0.1792], ["N", 0.5, 0.5, 0.1792], ["N", 0.6667, 0.8333, 0.1792], ["N", 0.5, 0.0, 0.1792], ["N", 0.6667, 0.3333, 0.1792], ["N", 0.8333, 0.6667, 0.1792], ["N", 0.8333, 0.1667, 0.1792], ["Ga", 0.0, 0.5, 0.2208], ["Ga", 0.1667, 0.8333, 0.2208], ["Ga", 0.0, 0.0, 0.2208], ["Ga", 0.1667, 0.3333, 0.2208], ["Ga", 0.3333, 0.6667, 0.2208], ["Ga", 0.3333, 0.1667, 0.2208], ["Ga", 0.5, 0.5, 0.2208], ["Ga", 0.6667, 0.8333, 0.2208], ["Ga", 0.5, 0.0, 0.2208], ["Ga", 0.6667, 0.3333, 0.2208], ["Ga", 0.8333, 0.6667, 0.2208], ["Ga", 0.8333, 0.1667, 0.2208], ["N", 0.1667, 0.6667, 0.2344], ["N", 0.3333, 1.0, 0.2344], ["N", 0.1667, 0.1667, 0.2344], ["N", 0.3333, 0.5, 0.2344], ["N", 0.5, 0.8333, 0.2344], ["N", 0.5, 0.3333, 0.2344], ["N", 0.6667, 0.6667, 0.2344], ["N", 0.8333, 1.0, 0.2344], ["N", 0.6667, 0.1667, 0.2344], ["N", 0.8333, 0.5, 0.2344], ["N", 0.0, 0.8333, 0.2344], ["N", 1.0, 0.3333, 0.2344], ["H", 0.3333, 1.0, 0.2561], ["H", 0.1667, 0.1667, 0.2561], ["H", 0.3333, 0.5, 0.2561], ["H", 0.5, 0.8333, 0.2561], ["H", 0.6667, 0.6667, 0.2561], ["H", 0.6667, 0.1667, 0.2561], ["H", 0.8333, 0.5, 0.2561], ["H", 0.0, 0.8333, 0.2561], ["H", 1.0, 0.3333, 0.2561], ["O", 0.6815, 0.9879, 0.6855], ["O", 0.5457, 0.6832, 0.9092], ["O", 0.9801, 0.1151, 0.8483], ["O", 0.1422, 0.8188, 0.9613], ["In", 0.8736, 0.3335, 0.9346], ["O", 0.0034, 0.5029, 0.6367], ["O", 0.9852, 0.9347, 0.8009], ["O", 0.6604, 0.5093, 0.6871], ["O", 0.2995, 0.1501, 0.8004], ["O", 0.9299, 0.2114, 0.9046], ["O", 0.7952, 0.7827, 0.8476], ["Sc", 0.9694, 0.5484, 0.7182], ["In", 0.1892, 0.5737, 0.8908], ["O", 0.5616, 0.3897, 0.7599], ["In", 0.1764, 0.1589, 0.7037], ["O", 0.8377, 0.8454, 0.6821], ["In", 0.53, 0.1972, 0.9315], ["Sc", 0.5959, 0.8457, 0.7681], ["O", 0.285, 0.2102, 0.7447], ["In", 0.1721, 0.9983, 0.9373], ["O", 0.9066, 0.3828, 0.7887], ["In", 0.4961, 0.3232, 0.6637], ["O", 0.0128, 0.0093, 0.732], ["O", 0.6488, 0.7657, 0.8005], ["In", 0.4459, 0.4644, 0.8775], ["O", 0.4314, 0.8272, 0.8018], ["O", 0.3367, 0.7814, 0.8982], ["O", 0.4842, 0.6669, 0.6821], ["O", 0.1601, 0.1693, 0.9206], ["O", 0.4249, 0.5289, 0.7396], ["O", 0.2496, 0.5452, 0.7849], ["O", 0.0882, 0.6821, 0.8039], ["O", 0.0016, 0.988, 0.6346], ["O", 0.7344, 0.0319, 0.7917], ["O", 0.2602, 0.4331, 0.9015], ["O", 0.606, 0.4372, 0.8548], ["O", 0.6638, 0.8338, 0.6349], ["In", 0.5042, 0.8458, 0.9297], ["Sc", 0.7713, 0.1582, 0.8764], ["Sc", 0.9835, 0.6596, 0.9357], ["O", 0.1131, 0.9121, 0.8519], ["Sc", 0.122, 0.0391, 0.7663], ["O", 0.089, 0.8254, 0.9074], ["O", 0.0057, 0.6637, 0.6827], ["In", 0.1065, 0.2276, 0.8835], ["O", 0.6858, 0.983, 0.8487], ["O", 0.3527, 0.0634, 0.9113], ["O", 0.5295, 0.1114, 0.738], ["In", 0.7482, 0.4246, 0.7782], ["Sc", 0.9325, 0.7865, 0.8803], ["O", 0.1678, 0.3558, 0.6347], ["O", 0.8595, 0.1728, 0.9609], ["O", 0.465, 0.5059, 0.9624], ["O", 0.3516, 0.1654, 0.6344], ["Sc", 0.9998, 0.4947, 0.8271], ["In", 0.005, 0.3293, 0.6636], ["In", 0.6328, 0.5655, 0.732], ["In", 0.6808, 0.1628, 0.7056], ["In", 0.854, 0.0158, 0.9337], ["In", 0.4605, 0.2531, 0.8324], ["In", 0.3446, 0.943, 0.7203], ["O", 0.0025, 0.5081, 0.9613], ["O", 0.6646, 0.8372, 0.9582], ["O", 0.2466, 0.94, 0.7587], ["In", 0.5637, 0.0286, 0.8186], ["O", 0.4271, 0.8162, 0.7423], ["O", 0.2017, 0.9888, 0.6886], ["O", 0.9943, 0.9867, 0.9606], ["In", 0.6654, 0.6714, 0.6614], ["O", 0.8492, 0.1817, 0.6352], ["O", 0.8492, 0.8868, 0.9007], ["O", 0.6636, 0.3514, 0.636], ["O", 0.6933, 0.7877, 0.739], ["In", 0.1395, 0.0967, 0.8295], ["In", 0.0163, 0.8486, 0.6637], ["In", 0.3075, 0.3891, 0.7726], ["O", 0.7901, 0.5908, 0.8043], ["O", 0.825, 0.5533, 0.7405], ["In", 0.3384, 0.6299, 0.718], ["O", 0.8215, 0.6524, 0.961], ["Sc", 0.4393, 0.182, 0.7647], ["O", 0.1831, 0.5156, 0.6835], ["O", 0.8078, 0.6107, 0.9056], ["O", 0.1715, 0.8337, 0.636], ["O", 0.5009, 0.503, 0.6359], ["Sc", 0.5125, 0.8473, 0.6611], ["O", 0.5074, 0.6479, 0.8538], ["O", 0.4959, 0.9939, 0.9574], ["O", 0.8369, 0.6717, 0.6369], ["O", 0.8582, 0.3633, 0.6917], ["O", 0.1543, 0.631, 0.735], ["O", 0.2923, 0.2602, 0.8583], ["Sc", 0.788, 0.4557, 0.8767], ["Sc", 0.3333, 0.3409, 0.9356], ["Sc", 0.9728, 0.7531, 0.8191], ["O", 0.9907, 0.514, 0.9064], ["Sc", 0.812, 0.941, 0.8202], ["O", 0.5051, 0.3926, 0.9146], ["In", 0.8275, 0.4954, 0.6599], ["O", 0.4364, 0.4611, 0.8097], ["O", 0.9387, 0.6191, 0.8534], ["In", 0.654, 0.6161, 0.9346], ["Sc", 0.352, 0.0126, 0.6564], ["O", 0.6866, 0.3236, 0.9597], ["O", 0.3396, 0.8333, 0.6828], ["O", 0.8447, 0.3356, 0.8524], ["O", 0.3361, 0.6695, 0.6358], ["In", 0.3658, 0.6184, 0.8212], ["In", 0.2834, 0.928, 0.8777], ["Sc", 0.6667, 0.8263, 0.8777], ["Sc", 0.3303, 0.4869, 0.6589], ["O", 0.4494, 0.0657, 0.8502], ["In", 0.9089, 0.2099, 0.773], ["O", 0.3433, 0.1872, 0.9611], ["O", 0.5051, 0.1507, 0.6828], ["Sc", 0.6356, 0.6044, 0.8228], ["O", 0.8062, 0.1216, 0.7354], ["O", 0.6704, 0.9832, 0.9051], ["O", 0.0949, 0.2152, 0.7816], ["O", 0.4871, 0.9753, 0.634], ["O", 0.9945, 0.1567, 0.6859], ["O", 0.3316, 0.3357, 0.6832], ["In", 0.2451, 0.739, 0.7738], ["O", 0.5813, 0.217, 0.8001], ["In", 0.8466, 0.0128, 0.6547], ["Sc", 0.1772, 0.6706, 0.6588], ["Sc", 0.8272, 0.9622, 0.7168], ["O", 0.7061, 0.2695, 0.9031], ["O", 0.1793, 0.5365, 0.8475]]}, "definitions": "The barrier for holes is the channel's valence edge less the insulator's, and that for electrons is the insulator's conduction edge less the channel's. By our own rule, the glass's valence edge passes over one filled level for every 20 anions, which in oxides usually puts it 0.2 to 0.7 eV under the highest, and with nitrogen can put it further. Its conduction edge passes over up to as many empty levels that are spread over fewer than ten atoms.", "run_times": ["r²SCAN and HSE06 on the channel's crystal (4 atoms): 11 s on 16 vCPUs (Intel Xeon).", "melt, quench and vibrations of the glass with PET-MAD, 6 runs (115 atoms): 2,616 to 2,950 s each on 4 vCPUs (AMD EPYC).", "r²SCAN relaxation of the glass in the DFT code, 6 runs (115 atoms): 189 to 421 s each on 16 vCPUs (AMD EPYC, Intel Xeon).", "levels of the glass in the DFT code, once with HSE06 and twice with dielectric-dependent PBE0, 6 runs (115 atoms): 357 to 938 s each on 16 vCPUs (AMD EPYC, Intel Xeon).", "melt and quench of the insulator on the channel with PET-MAD, 10 runs (297 atoms): 809 to 1,800 s each on 16 vCPUs (AMD EPYC, Intel Xeon).", "r²SCAN relaxation of the stack in the DFT code, 10 runs (387 atoms): 400 to 753 s each on 16 vCPUs (AMD EPYC, Intel Xeon)."]}